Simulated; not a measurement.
{"formula": "SrTa2O6", "space_group": "Pnma", "property": "a calculation that gave no result", "of": "relaxed structure and ground state", "method": {"name": "LAK", "program": "VASP 6.6.1", "in_general": "The crystal is relaxed with density functional theory in VASP, a plane-wave PAW code, using LAK, a meta-GGA functional, with spin. DFT starts from a learned potential's guess (PET-MAD or PET-OMat) where that lies near the starting structure, and from the starting structure too where the guess goes far. A few collinear magnetic orders are tried wherever a moment survives, and the relaxation keeps the starting symmetry unless such an order lowers it. All this is at 0 K, for perfectly ordered crystals, without zero-point energy, spin–orbit coupling, a Hubbard U or long-range dispersion forces. VASP gives the energies, forces and stresses, and our own optimiser moves the atoms and the cell, with the stress corrected for the finite cutoff."}, "notes": ["Its times may leave out other runs that it had begun."], "structure": {"relaxed_in": null, "starting_structure": "a measured one from the Crystallography Open Database", "before_relaxation": {"space_group": "Pnma", "cell": {"a": 11.013, "b": 7.632, "c": 5.621}, "sites": [["Sr", "4c", 0.0387, 0.25, 0.0377], ["Ta", "8d", 0.1426, 0.5042, 0.5362], ["O", "4c", 0.143, 0.25, 0.469], ["O", "4c", 0.371, 0.25, 0.141], ["O", "8d", 0.025, 0.533, 0.28], ["O", "8d", 0.215, 0.049, 0.859]]}}, "notes_on_the_results": {"notes": ["The electrons did not reach self-consistency."]}, "run_times": {"this_calculation": ["The learned potential PET-MAD, first guess at the structure, which DFT may not use (36 atoms): 10 s on 4 vCPUs (AMD EPYC).", "VASP, LAK single point, with its SCF unconverged, 2 runs (36 atoms, 12 k-points, spin-polarised, light settings): 50 min each on 4 vCPUs (AMD EPYC).", "VASP, check of an input that wasn't run, unfinished: 2 s on 4 vCPUs (AMD EPYC).", "Together these used 6.7 vCPU-hours."]}}